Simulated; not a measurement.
{"formula": "CuTi2O5", "space_group": "C2/c", "property": "dielectric response", "method": {"name": "r²SCAN finite displacements for the vibrations and the Born charges, by forces and Berry phases, and HSE06 perturbation theory for the electronic permittivity, at 0 K, in its magnetic order", "program": "dft", "known_error": "In our tests of this method on magnetic insulators in which HSE06 gave a value, most of them with a U, the electronic permittivity was typically 5% from the measured one (12 crystals, whose mean errors reached 10%), and the static one typically 7% (15, many measured at room temperature, whose mean errors reached 21%)."}, "notes": ["Perturbation theory here doesn't take r²SCAN with spin, so the electronic permittivity is HSE06's, on the same structure.", "The indices and the reflectance, at normal incidence, hold well below the gap and above the vibrations, and the polarisability is by Clausius and Mossotti's relation. A single permittivity is a mean over directions, and the single index and the reflectance follow from the mean electronic permittivity. The principal indices are listed lowest first, and the birefringence is their spread.", "Tensors have x along a and y in the plane of a and b, and a Born tensor is that of the atom at its site's listed position, with a row for each direction of the field. An element's sites are numbered in the structure's order.", "The listed frequencies are harmonic, at Γ and transverse, with each degenerate set given once. Stability away from Γ wasn't calculated.", "The remaining notes are on the crystal's structure and ground state.", "r²SCAN can choose the wrong magnetic order, or give one to a crystal that really has none."], "caution": "Some of these results are doubtful; see the notes after them.", "structure": {"cell": {"a": 10.353, "b": 4.993, "c": 6.898, "beta": 108.91}, "sites": [["Cu", "4a", 0, 0, 0], ["Ti", "8f", 0.1349, 0.4805, 0.2239], ["O", "4e", 0, 0.1934, 0.25], ["O", "8f", 0.0813, 0.3493, 0.9429], ["O", "8f", 0.206, 0.1915, 0.6669]], "relaxed_in": "r²SCAN", "starting_structure": "a calculated one from the Open Quantum Materials Database"}, "values": {"static_permittivity": 26.1, "electronic_permittivity": 5.34, "ionic_permittivity": 20.8, "refractive_index": 2.31, "principal_refractive_indices": [2.253, 2.332, 2.347], "birefringence": 0.093, "reflectance_below_the_gap": 0.157, "electronic_polarisability_Å3_per_formula_unit": 11.9, "static_permittivity_tensor": [[29.3, 0, -2.8], [0, 22.9, 0], [-2.8, 0, 26.2]], "electronic_permittivity_tensor": [[5.45, 0, -0.15], [0, 5.44, 0], [-0.15, 0, 5.14]], "born_charges_e": [{"site": "Cu", "mean": 2.12, "tensor": [[1.81, -0.01, -0.17], [0.08, 2.57, 0.4], [0.02, 0.37, 1.98]]}, {"site": "Ti", "mean": 5.65, "tensor": [[5.95, 0.5, -0.21], [-0.19, 5.72, -0.46], [-0.35, 0.74, 5.29]]}, {"site": "O1", "mean": -2.46, "tensor": [[-2.72, 0, 0.52], [0, -2.65, 0], [0.58, 0, -2.02]]}, {"site": "O2", "mean": -2.73, "tensor": [[-2.28, -0.5, 0.67], [-0.52, -2.06, 0.57], [0.56, 0.25, -3.85]]}, {"site": "O3", "mean": -2.75, "tensor": [[-3.22, 1.92, -0.64], [2.1, -3.62, 0.31], [-0.5, 0.15, -1.42]]}], "infrared_active_frequencies_cm-1": [137, 153, 164, 197, 203, 214, 226, 235, 245, 276, 300, 307, 365, 392, 417, 428, 440, 467, 514, 530, 577, 611, 701, 782], "permittivity_that_each_adds": [0.0, 0.15, 1.53, 0.02, 0.88, 0.99, 0.48, 3.29, 3.56, 0.63, 0.58, 0.12, 0.21, 0.44, 2.39, 2.32, 1.43, 0.54, 0.16, 0.01, 0.04, 0.6, 0.0, 0.42], "other_optical_frequencies_cm-1": [125, 155, 167, 201, 216, 268, 282, 316, 355, 360, 396, 426, 444, 471, 480, 548, 555, 566, 575, 610, 796], "highest_polar_longitudinal_frequency_cm-1": 933}, "ground_state": {"method": "r²SCAN", "program": "dft", "energy_above_hull_meV_per_atom": 62, "magnetic_order": "antiferromagnetic"}, "notes_on_the_results": {"notes": ["Of the 20.8 that the ions add to the mean permittivity, 3.56 comes from the vibration at 245 cm⁻¹ (kinetic energy 74% O and 22% Ti), 3.29 from that at 235 cm⁻¹ (40% Ti, 31% Cu and 29% O) and 2.39 from that at 417 cm⁻¹ (86% O and 10% Cu). The lowest vibration that adds 0.1 or more is at 153 cm⁻¹ (72% Cu and 22% Ti), and adds 0.15. The polar vibrations' mean frequency, weighted by what each adds and taken over inverse squares, is 266 cm⁻¹.", "The lowest optical vibration's kinetic energy is 77% Ti and 23% O, and the highest one's 95% O.", "Where the gap without exact exchange is narrow or closed, as it is here, HSE06's electronic permittivity can be far off.", "The structure's symmetry forbids piezoelectricity.", "For comparison, the crystal was relaxed again and calculated wholly in PBEsol, with a U of 7 eV on Cu. Its volume there is 0.2% smaller. Its gap on the k-mesh is then 1.80 eV. That gives a mean electronic permittivity of 6.79 and a static one of 29.4, with the lowest vibration at 127 cm⁻¹. That relaxation, and any run in PBEsol with phonons or Berry phases, count in this record's times, but not in its values.", "The remaining notes are on the crystal's structure and ground state.", "Without a U, the gap in r²SCAN of a compound with moments on an open d shell can be several times too narrow."]}, "run_times": {"this_property": ["r²SCAN finite-difference Γ-point phonons with their ground state (16 atoms, 162 k-points, spin-polarised): 7.6 min on 16 vCPUs (AMD EPYC).", "r²SCAN single point with Berry-phase polarisation, 25 runs (16 atoms, 384 k-points, spin-polarised): 20 to 62 s each on 16 vCPUs, summing to 20 min.", "HSE06 single point (16 atoms, 60 k-points, spin-polarised): 58 s on 16 vCPUs (AMD EPYC).", "HSE06 DFPT permittivity and Born charges with their ground state (16 atoms, 60 k-points, further k-points of its own for the field's response, spin-polarised): 5.6 min on 32 vCPUs (AMD EPYC).", "PBEsol+U single point, 4 runs (16 atoms, spin-polarised): from 9 s (30 k-points, light settings) to 19 s (72 k-points) on 4 vCPUs (AMD EPYC), summing to 53 s.", "PBEsol+U single point (16 atoms, 240 k-points, spin-polarised): 21 s on 16 vCPUs (AMD EPYC).", "PBEsol+U search for the lowest filling of the orbitals, 2 runs (16 atoms, 15 k-points, spin-polarised, light settings): 7 to 15 s each on 4 vCPUs (AMD EPYC).", "PBEsol+U relaxation (16 atoms, 72 k-points, spin-polarised, 6 steps): 18 s on 16 vCPUs (AMD EPYC).", "PBEsol+U single point with band energies, 2 runs (16 atoms, 240 k-points, spin-polarised): 24 s (bands at 88 k-points) and 26 s (bands at 197 k-points) on 16 vCPUs (AMD EPYC).", "PBEsol+U DFPT Γ-point phonons, permittivity and Born charges with their ground state (16 atoms, 98 k-points, further k-points of its own for the field's response, spin-polarised): 1.7 min on 16 vCPUs (AMD EPYC).", "Together these used 12 vCPU-hours."]}}